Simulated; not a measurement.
{"formula": "Y9Al5S21", "space_group": "R3", "property": "Bader charges", "method": {"name": "r²SCAN, with Bader's analysis of the density", "program": "our DFT code", "known_error": "In our tests on over 100 crystals, our DFT code's and VASP's mean charges of an element differed by 0.01 e in the median, and by about 0.3 e at most, in perchlorates, where our DFT code's match a calculation with all the electrons."}, "notes": ["A Bader charge is not an oxidation state: in a salt it's usually smaller, and in an alloy it also counts how the atoms share the space.", "Our own script averages the atoms' charges, and gives any maximum of the density on a bond between two like atoms of a non-metal or metalloid to those atoms.", "The remaining notes are on the crystal's structure and ground state.", "The gap in r²SCAN is typically 20 to 30% too narrow, by our tests."], "values": {"mean_charges_e": {"Y": 2.06, "Al": 2.36, "S": -1.45}, "mean_basin_volumes_Å3": {"Y": 14.6, "Al": 4.8, "S": 27.7}}, "structure": {"cell": {"a": 16.695, "c": 18.307}, "sites": [["Y", "9b", 0.0202, 0.8254, 0], ["Y", "9b", 0.0244, 0.8196, 0.3226], ["Y", "9b", 0.0294, 0.826, 0.6604], ["Y", "9b", 0.1531, 0.4622, 0.4886], ["Y", "9b", 0.1565, 0.466, 0.8291], ["Y", "9b", 0.1611, 0.4689, 0.1654], ["Al", "3a", 0, 0, 0.212], ["Al", "3a", 0, 0, 0.3939], ["Al", "3a", 0, 0, 0.7108], ["Al", "3a", 0, 0, 0.8933], ["Al", "9b", 0.0014, 0.3383, 0.6864], ["Al", "9b", 0.0043, 0.6682, 0.5197], ["S", "9b", 0.0002, 0.3347, 0.8982], ["S", "9b", 0.001, 0.6689, 0.7315], ["S", "9b", 0.0103, 0.4598, 0.4033], ["S", "9b", 0.0105, 0.886, 0.4574], ["S", "9b", 0.0112, 0.8921, 0.7965], ["S", "9b", 0.0129, 0.8847, 0.1438], ["S", "9b", 0.0184, 0.4659, 0.74], ["S", "9b", 0.0238, 0.4625, 0.0708], ["S", "9b", 0.119, 0.0113, 0.2976], ["S", "9b", 0.1235, 0.0086, 0.9571], ["S", "9b", 0.1252, 0.7824, 0.9066], ["S", "9b", 0.1293, 0.0151, 0.6427], ["S", "9b", 0.1292, 0.7723, 0.2376], ["S", "9b", 0.1331, 0.7816, 0.5699]], "relaxed_in": "r²SCAN", "starting_structure": "a calculated one from the Materials Project"}, "ground_state": {"method": "r²SCAN", "program": "our DFT code", "energy_above_hull_meV_per_atom": 7, "magnetic_order": "none"}, "run_times": {"this_property": ["Our DFT code, r²SCAN single point with Bader charges (70 atoms, 32 k-points): 54 s on 16 vCPUs (AMD EPYC)."]}}